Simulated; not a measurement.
{"material": "amorphous Zn₀.₇Zr₀.₃O₁.₃ on GaN", "family": "amorphous insulators on GaN and silicon carbide", "design": {"channel": "GaN", "host": "Zn", "guest": "Zr", "share": 0.3, "nitrogen": 0}, "what": "one cell of amorphous Zn₀.₇Zr₀.₃O₁.₃", "formula": "Zn37Zr16O69", "method": "Quenched from the melt with the learned potential PET-MAD, which also gave the vibrations, and relaxed with its cell in r²SCAN (our DFT code). The gap with vibrations is from one snapshot, so its difference from the gap at rest is noisy. A gap is at Γ. It passes over one filled level for every 20 anions, and up to as many empty ones that are spread over fewer than ten atoms. The optical permittivity is from r²SCAN in VASP.", "check_against_measurements": {"summary": "Barriers for holes were compared with 18 photoemission values from three groups, mostly of simple oxides on GaN. A change of insulator within one group's values was 0.63 eV off, against 1.03 eV for predicting no change, but among the metal oxides alone it was hardly better than predicting no change. Barriers for electrons failed the same check (1.6 eV off, no better than no change), and oxynitrides, the interface's own dipole and the other properties are unchecked.", "properties": {"barrier for holes": {"bar": "missed, with an error in a change of 0.63 eV, where 0.5 was allowed and predicting no change gives 1.03", "least_change_taken_as_resolved": "0.65 eV"}}, "failed": {"barrier for electrons": "an error in a change of 1.63 eV, against a bar of 0.50 and 1.60 for predicting no change"}}, "known_limit": "Against 12 measured cases on GaN and SiC, ten of this method's conduction edges were within about 0.8 eV, as often high as low. MgO's was about 3 eV too low, and that of an oxide of Al and Ti 1.5 eV too high. So a change in the barrier for electrons between insulators was no better than predicting none.", "caveats": ["By our own rule, a cell is partly crystallised if its cations' strongest Bragg peak is over half a perfect crystal's. Glassy ones have 0.15 to 0.4 of it, and some lie between.", "The hybrid's gaps of these glasses can miss those of real films by about 2 eV either way. Silica's is 9.9 eV against a measured 8.9 (Afanas'ev and Stesmans, 2000), and MgO's barriers on GaN are 2.3 eV for holes and 0.1 for electrons, against a measured 1.2 and 2.8 (Supardan and colleagues, 2019)."], "quench_ps": 14.7, "partly_crystallised": false, "density_g_cm3": 5.642, "optical_permittivity_zz": 4.322, "gap_ev": {"r2scan": 2.631, "hse06": 3.818, "dielectric_dependent_pbe0": 4.372, "dielectric_dependent_pbe0_with_vibrations": 4.183}, "cations": {"Zn": {"anions_around": 4.189, "median_bond_angstrom": 1.996}, "Zr": {"anions_around": 6.438, "median_bond_angstrom": 2.144}}, "largest_force_left_ev_angstrom": 0.043, "structure_from_learned_potential": {"lattice_angstrom": [[11.391, 0.0, 0.0], [0.0, 11.391, 0.0], [0.0, 0.0, 11.391]], "sites_fractional": [["Zn", 0.1817, 0.5335, 0.0069], ["O", 0.8707, 0.4299, 0.2562], ["O", 0.2131, 0.1023, 0.7789], ["O", 0.8159, 0.7296, 0.3769], ["Zn", 0.1173, 0.7647, 0.9716], ["Zn", 0.8983, 0.252, 0.2635], ["O", 0.5078, 0.3372, 0.468], ["Zr", 0.2583, 0.7599, 0.2088], ["Zn", 0.5927, 0.0774, 0.109], ["Zn", 0.5922, 0.6449, 0.6803], ["Zn", 0.3345, 0.5804, 0.6947], ["O", 0.1134, 0.0443, 0.4652], ["O", 0.7482, 0.2605, 0.8533], ["O", 0.0815, 0.5546, 0.202], ["Zr", 0.7595, 0.9182, 0.3056], ["Zn", 0.893, 0.1062, 0.7023], ["Zn", 0.3393, 0.4047, 0.8789], ["O", 0.277, 0.689, 0.0389], ["Zn", 0.3695, 0.837, 0.6791], ["Zn", 0.2566, 0.3695, 0.5638], ["O", 0.6501, 0.5012, 0.3504], ["Zr", 0.0564, 0.9887, 0.1702], ["O", 0.3007, 0.4392, 0.101], ["O", 0.6921, 0.0269, 0.9636], ["O", 0.7199, 0.5612, 0.777], ["Zr", 0.8166, 0.3943, 0.7229], ["O", 0.4725, 0.8834, 0.9541], ["Zr", 0.4462, 0.1721, 0.4608], ["O", 0.9743, 0.807, 0.5488], ["O", 0.4154, 0.8443, 0.2164], ["Zr", 0.9258, 0.4808, 0.0919], ["O", 0.5952, 0.1107, 0.5431], ["O", 0.2167, 0.8916, 0.9028], ["Zn", 0.3534, 0.1834, 0.8047], ["O", 0.0126, 0.135, 0.2535], ["O", 0.4359, 0.6959, 0.7617], ["O", 0.4221, 0.0802, 0.0907], ["O", 0.7185, 0.496, 0.0797], ["O", 0.591, 0.2575, 0.0868], ["Zn", 0.4661, 0.842, 0.3878], ["Zn", 0.5639, 0.9843, 0.8463], ["O", 0.3021, 0.435, 0.4122], ["O", 0.3789, 0.9807, 0.433], ["Zr", 0.983, 0.709, 0.278], ["Zn", 0.1516, 0.6684, 0.5063], ["Zn", 0.4259, 0.5559, 0.1253], ["Zr", 0.0802, 0.0092, 0.8716], ["Zn", 0.0155, 0.3307, 0.879], ["Zn", 0.5832, 0.2776, 0.9144], ["Zr", 0.4067, 0.2728, 0.1375], ["O", 0.4955, 0.4152, 0.2213], ["O", 0.028, 0.0089, 0.6917], ["O", 0.3305, 0.6003, 0.2679], ["O", 0.514, 0.9167, 0.6878], ["Zn", 0.0645, 0.8324, 0.6897], ["O", 0.5185, 0.1503, 0.816], ["O", 0.344, 0.3341, 0.7096], ["Zn", 0.1711, 0.1009, 0.6172], ["Zn", 0.7583, 0.1623, 0.4799], ["O", 0.827, 0.4813, 0.5477], ["O", 0.9349, 0.9973, 0.0198], ["O", 0.5072, 0.6835, 0.4054], ["O", 0.0011, 0.374, 0.7206], ["Zn", 0.0955, 0.5122, 0.7291], ["Zn", 0.4983, 0.3966, 0.6827], ["O", 0.8104, 0.0009, 0.4696], ["Zn", 0.2213, 0.9121, 0.4453], ["Zn", 0.684, 0.3879, 0.4842], ["O", 0.743, 0.2696, 0.3519], ["O", 0.0284, 0.6134, 0.9667], ["O", 0.2214, 0.8156, 0.6068], ["O", 0.0771, 0.3517, 0.3713], ["Zr", 0.6813, 0.378, 0.2094], ["O", 0.8348, 0.2831, 0.0985], ["Zr", 0.8631, 0.6698, 0.5451], ["O", 0.0007, 0.6049, 0.4307], ["Zn", 0.6509, 0.1771, 0.701], ["Zn", 0.6617, 0.6738, 0.3389], ["O", 0.2152, 0.9551, 0.2397], ["Zr", 0.66, 0.9295, 0.5897], ["Zr", 0.2033, 0.4403, 0.2673], ["O", 0.1642, 0.7604, 0.3646], ["O", 0.2022, 0.5382, 0.5986], ["Zn", 0.4022, 0.7249, 0.924], ["O", 0.6211, 0.9006, 0.4151], ["Zn", 0.1423, 0.1899, 0.3679], ["Zn", 0.5356, 0.8197, 0.0969], ["O", 0.3286, 0.2578, 0.9684], ["Zn", 0.6262, 0.5355, 0.9242], ["O", 0.2728, 0.2038, 0.5107], ["Zn", 0.7214, 0.6709, 0.0921], ["O", 0.2411, 0.259, 0.223], ["O", 0.5106, 0.4245, 0.8705], ["O", 0.7431, 0.0194, 0.7191], ["O", 0.0714, 0.3723, 0.0318], ["Zn", 0.3704, 0.0208, 0.2493], ["O", 0.5307, 0.646, 0.0293], ["O", 0.1502, 0.0752, 0.0314], ["Zn", 0.1722, 0.2382, 0.0588], ["O", 0.8813, 0.6487, 0.15], ["O", 0.9949, 0.8285, 0.8497], ["O", 0.7286, 0.0478, 0.2], ["O", 0.6688, 0.7922, 0.1984], ["Zr", 0.4631, 0.511, 0.4003], ["O", 0.9635, 0.1648, 0.8706], ["O", 0.8779, 0.4663, 0.9026], ["O", 0.7642, 0.7454, 0.9404], ["Zn", 0.3291, 0.9841, 0.9882], ["O", 0.838, 0.2346, 0.6144], ["O", 0.0869, 0.7985, 0.1405], ["Zn", 0.9716, 0.9609, 0.4793], ["O", 0.9602, 0.627, 0.6997], ["Zr", 0.8215, 0.1556, 0.981], ["O", 0.457, 0.1712, 0.2893], ["Zn", 0.8137, 0.8972, 0.9634], ["O", 0.7122, 0.752, 0.6098], ["Zr", 0.8895, 0.6462, 0.8591], ["Zn", 0.9435, 0.4423, 0.4187], ["O", 0.2306, 0.5265, 0.8392], ["O", 0.4807, 0.5416, 0.5898], ["O", 0.9415, 0.8942, 0.2843], ["O", 0.653, 0.3481, 0.6544]]}, "structure_after_r2scan": {"lattice_angstrom": [[11.318, 0.009, 0.087], [0.009, 11.435, 0.078], [0.087, 0.078, 11.333]], "sites_fractional": [["Zn", 0.182, 0.5339, 0.0091], ["O", 0.8683, 0.436, 0.2552], ["O", 0.2186, 0.0953, 0.7779], ["O", 0.8143, 0.73, 0.3759], ["Zn", 0.1174, 0.7612, 0.9709], ["Zn", 0.9097, 0.2612, 0.2655], ["O", 0.5046, 0.3385, 0.4696], ["Zr", 0.2609, 0.7582, 0.2086], ["Zn", 0.5929, 0.0775, 0.1094], ["Zn", 0.5896, 0.6446, 0.6799], ["Zn", 0.3317, 0.5852, 0.696], ["O", 0.1132, 0.0424, 0.4645], ["O", 0.7533, 0.2618, 0.8579], ["O", 0.0826, 0.553, 0.1984], ["Zr", 0.7595, 0.9206, 0.3029], ["Zn", 0.8927, 0.105, 0.7075], ["Zn", 0.3366, 0.4034, 0.8805], ["O", 0.2791, 0.6865, 0.0395], ["Zn", 0.3666, 0.8419, 0.6811], ["Zn", 0.2587, 0.3693, 0.5682], ["O", 0.6458, 0.5029, 0.3503], ["Zr", 0.0583, 0.9869, 0.1691], ["O", 0.3018, 0.4376, 0.101], ["O", 0.6931, 0.0294, 0.9639], ["O", 0.7199, 0.5636, 0.7765], ["Zr", 0.8167, 0.3966, 0.7258], ["O", 0.4728, 0.8872, 0.9537], ["Zr", 0.4466, 0.173, 0.4627], ["O", 0.9729, 0.805, 0.5473], ["O", 0.4166, 0.8437, 0.2177], ["Zr", 0.9252, 0.4815, 0.0882], ["O", 0.596, 0.1127, 0.543], ["O", 0.2181, 0.8888, 0.9058], ["Zn", 0.3555, 0.1809, 0.8062], ["O", 0.0116, 0.1319, 0.2503], ["O", 0.4345, 0.6993, 0.7607], ["O", 0.4229, 0.0813, 0.0935], ["O", 0.7186, 0.4965, 0.0785], ["O", 0.5943, 0.2571, 0.0869], ["Zn", 0.464, 0.8423, 0.391], ["Zn", 0.5679, 0.9867, 0.8441], ["O", 0.2957, 0.4327, 0.4125], ["O", 0.3774, 0.9822, 0.4337], ["Zr", 0.9816, 0.7064, 0.2742], ["Zn", 0.1497, 0.6658, 0.5058], ["Zn", 0.4275, 0.5543, 0.1237], ["Zr", 0.0823, 0.0053, 0.8714], ["Zn", 0.0154, 0.3284, 0.8794], ["Zn", 0.5862, 0.279, 0.9132], ["Zr", 0.4086, 0.2723, 0.1375], ["O", 0.4948, 0.4133, 0.221], ["O", 0.0289, 0.0089, 0.6947], ["O", 0.3315, 0.598, 0.2681], ["O", 0.5109, 0.9215, 0.6868], ["Zn", 0.0628, 0.8334, 0.6861], ["O", 0.5226, 0.1529, 0.8151], ["O", 0.3426, 0.3315, 0.7133], ["Zn", 0.1715, 0.0982, 0.6163], ["Zn", 0.7628, 0.1629, 0.479], ["O", 0.8254, 0.4818, 0.5479], ["O", 0.9372, 0.992, 0.0202], ["O", 0.5036, 0.684, 0.4076], ["O", 0.001, 0.3711, 0.7192], ["Zn", 0.094, 0.5105, 0.7319], ["Zn", 0.4968, 0.3971, 0.6853], ["O", 0.8096, 0.0011, 0.467], ["Zn", 0.2203, 0.9092, 0.4442], ["Zn", 0.6816, 0.3893, 0.4854], ["O", 0.7453, 0.2728, 0.3535], ["O", 0.0279, 0.6122, 0.9652], ["O", 0.2212, 0.8155, 0.6067], ["O", 0.067, 0.3446, 0.3623], ["Zr", 0.6824, 0.3779, 0.2103], ["O", 0.8386, 0.2871, 0.1004], ["Zr", 0.8602, 0.6688, 0.5443], ["O", 0.0, 0.6036, 0.4286], ["Zn", 0.6563, 0.1791, 0.699], ["Zn", 0.6595, 0.6753, 0.3396], ["O", 0.2166, 0.9531, 0.2387], ["Zr", 0.6594, 0.9305, 0.5891], ["Zr", 0.2015, 0.437, 0.2661], ["O", 0.1651, 0.7589, 0.3647], ["O", 0.2018, 0.5384, 0.6], ["Zn", 0.4041, 0.7296, 0.9237], ["O", 0.6197, 0.9028, 0.4137], ["Zn", 0.143, 0.1857, 0.3667], ["Zn", 0.537, 0.8228, 0.0959], ["O", 0.329, 0.2557, 0.9694], ["Zn", 0.6257, 0.5357, 0.9245], ["O", 0.2714, 0.2042, 0.5126], ["Zn", 0.7187, 0.6707, 0.0911], ["O", 0.2407, 0.2562, 0.2238], ["O", 0.5094, 0.4257, 0.8736], ["O", 0.7422, 0.0153, 0.7202], ["O", 0.0721, 0.3718, 0.0307], ["Zn", 0.3715, 0.0217, 0.2529], ["O", 0.5331, 0.6488, 0.0299], ["O", 0.1547, 0.0739, 0.0294], ["Zn", 0.1711, 0.2364, 0.0596], ["O", 0.8805, 0.6505, 0.1465], ["O", 0.9949, 0.8245, 0.8469], ["O", 0.7351, 0.0511, 0.1939], ["O", 0.671, 0.7959, 0.1963], ["Zr", 0.4584, 0.5124, 0.4003], ["O", 0.9654, 0.163, 0.8751], ["O", 0.8782, 0.468, 0.9005], ["O", 0.762, 0.7481, 0.9375], ["Zn", 0.3283, 0.9876, 0.9901], ["O", 0.835, 0.2321, 0.6183], ["O", 0.0885, 0.7976, 0.1405], ["Zn", 0.9716, 0.9562, 0.4691], ["O", 0.9581, 0.6237, 0.6979], ["Zr", 0.823, 0.1551, 0.9893], ["O", 0.4592, 0.1726, 0.2905], ["Zn", 0.8106, 0.8989, 0.9632], ["O", 0.7092, 0.753, 0.6086], ["Zr", 0.8891, 0.6502, 0.8578], ["Zn", 0.9407, 0.4431, 0.4188], ["O", 0.2297, 0.5267, 0.8395], ["O", 0.4769, 0.5414, 0.5909], ["O", 0.9427, 0.8928, 0.2867], ["O", 0.653, 0.3513, 0.6575]]}, "run_times": ["r²SCAN and HSE06 on the channel's crystal in our DFT code (4 atoms): 11 s on 16 vCPUs (Intel Xeon).", "melt, quench and vibrations of the glass with PET-MAD, 6 runs (122 atoms): 2,888 to 3,012 s each on 4 vCPUs (AMD EPYC).", "r²SCAN relaxation of the glass in our DFT code, 6 runs (122 atoms): 126 to 508 s each on 16 vCPUs (AMD EPYC).", "levels of the glass in our DFT code, once with HSE06 and twice with dielectric-dependent PBE0, 6 runs (122 atoms): 383 to 909 s each on 16 vCPUs (AMD EPYC, Intel Xeon).", "melt and quench of the insulator on the channel with PET-MAD, 10 runs (306 atoms): 651 to 2,883 s each on 16 vCPUs (AMD EPYC, Intel Xeon).", "r²SCAN relaxation of the stack in our DFT code, 10 runs (396 atoms): 434 to 730 s each on 16 vCPUs (AMD EPYC, Intel Xeon)."]}